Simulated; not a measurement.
{"formula": "Sc12Ni5Ga", "space_group": "Immm", "property": "electric field gradients and quadrupole couplings", "method": {"name": "r²SCAN", "program": "our DFT code", "known_error": "In our tests on 74 crystals, 83 quadrupole couplings of various elements lay typically 10% from the measured ones, and within 25% four times in five, though small ones can be far off."}, "notes": ["The gradients are for atoms at rest. Vzz is the tensor's principal value of largest size. A coupling is the size of eQVzz/h, for the isotope's tabulated quadrupole moment Q (Stone, IAEA, INDC(NDS)-0833, 2021). A site's number counts its element's sites in the structure's order."], "caution": "Some of these results are doubtful; see the notes after them.", "values": {"sites": {"Sc1": {"Vzz_1e21_V_per_m2": 2.28, "asymmetry": 0.42, "isotope": "45Sc", "quadrupole_coupling_size_MHz": 12.1, "highest_NQR_line_MHz": 2.55}, "Sc2": {"Vzz_1e21_V_per_m2": 0.41, "asymmetry": 0.01, "isotope": "45Sc", "quadrupole_coupling_size_MHz": 2.2, "highest_NQR_line_MHz": 0.471}, "Sc3": {"Vzz_1e21_V_per_m2": -3.4, "asymmetry": 0.04, "isotope": "45Sc", "quadrupole_coupling_size_MHz": 18.1, "highest_NQR_line_MHz": 3.87}, "Ni1": {"Vzz_1e21_V_per_m2": -2.79, "asymmetry": 0.85, "isotope": "61Ni", "quadrupole_coupling_size_MHz": 10.9, "highest_NQR_line_MHz": 6.1}, "Ni2": {"Vzz_1e21_V_per_m2": 8.78, "asymmetry": 0.67, "isotope": "61Ni", "quadrupole_coupling_size_MHz": 34.4, "highest_NQR_line_MHz": 18.4}, "Ni3": {"Vzz_1e21_V_per_m2": -5.65, "asymmetry": 0.76, "isotope": "61Ni", "quadrupole_coupling_size_MHz": 22.1, "highest_NQR_line_MHz": 12.1}, "Ga": {"Vzz_1e21_V_per_m2": 3.39, "asymmetry": 0.66, "Vzz_axis": "along b", "isotope": "69Ga", "quadrupole_coupling_size_MHz": 14.0, "highest_NQR_line_MHz": 7.51}}}, "structure": {"cell": {"a": 8.677, "b": 8.763, "c": 9.108}, "sites": [["Sc", "8l", 0, 0.1943, 0.2266], ["Sc", "8m", 0.2975, 0, 0.3258], ["Sc", "8n", 0.2832, 0.1821, 0], ["Ni", "2a", 0, 0, 0], ["Ni", "4g", 0, 0.354, 0], ["Ni", "4j", 0.5, 0, 0.1277], ["Ga", "2c", 0.5, 0.5, 0]], "relaxed_in": "r²SCAN", "starting_structure": "a calculated one from the Alexandria database"}, "ground_state": {"method": "r²SCAN", "program": "our DFT code", "energy_above_hull_meV_per_atom": 3, "magnetic_order": "none"}, "notes_on_the_results": {"notes": ["By Löwdin's projections, Ga's p orbital along the axis of Vzz holds 1.05 electrons, and the two across it 1.07 each on average. These counts move charge from anions to cations, so they compare only between sites with like neighbours, and to about 0.03 electron. In our tests an imbalance of under 0.2 electron followed the gradient poorly.", "The gradient at Ni1, Ni2 and Ni3 is less sure than the known error says. In our repeats of gradients over 0.3 × 10²¹ V/m² that passed our other checks, our DFT code's and VASP's sizes differed by over a quarter at 17 of 48 sites of Ni and 12 of 44 of Ir, against 4% of all others.", "At Sc1, Sc2, Sc3, Ni1, Ni2 and Ni3, a coarser mesh of k-points may change the gradient by up to a quarter, or by 0.04 × 10²¹ V/m² where it is small.", "Where the asymmetry is near 1, Vzz's sign and axis say little."]}, "run_times": {"this_property": ["Our DFT code, r²SCAN single point with electric field gradients, 2 runs (18 atoms): 21 s (256 k-points) and 42 s (576 k-points) on 16 vCPUs.", "Our DFT code, r²SCAN single point (18 atoms, 256 k-points): 37 s on 16 vCPUs (AMD EPYC).", "Together these used 27 vCPU-minutes."]}}